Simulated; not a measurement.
{"material": "amorphous AlLaO₃ on GaN", "family": "amorphous insulators on GaN and silicon carbide", "design": {"channel": "GaN", "host": "Al", "guest": "La", "share": 0.5, "nitrogen": 0}, "what": "one periodic stack of amorphous AlLaO₃ and GaN(0001), with two interfaces", "formula": "Al22Ga120La22H18N120O75", "method": "Quenched from the melt with the learned potential PET-MAD, and partly relaxed in r²SCAN with the channel's inner planes held. The barriers use this stack's line-up, HSE06 edges for the channel, and dielectric-dependent PBE0 edges for the vibrating glass. The channel is two mirrored halves, whose backs are capped with hydrogen and face each other across a gap.", "check_against_measurements": {"summary": "Barriers for holes were compared with 18 photoemission values from three groups, mostly of simple oxides on GaN. A change of insulator within one group's values was 0.63 eV off, against 1.03 eV for predicting no change, but among the metal oxides alone it was hardly better than predicting no change. Barriers for electrons failed the same check (1.6 eV off, no better than no change), and oxynitrides, the interface's own dipole and the other properties are unchecked.", "properties": {"barrier for holes": {"bar": "missed, with an error in a change of 0.63 eV, where 0.5 was allowed and predicting no change gives 1.03", "least_change_taken_as_resolved": "0.65 eV"}}, "failed": {"barrier for electrons": "an error in a change of 1.63 eV, against a bar of 0.50 and 1.60 for predicting no change"}}, "known_limit": "Against 12 measured cases on GaN and SiC, ten of this method's conduction edges were within about 0.8 eV, as often high as low. MgO's was about 3 eV too low, and that of an oxide of Al and Ti 1.5 eV too high. So a change in the barrier for electrons between insulators was no better than predicting none.", "caveats": ["By our own rule, a cell is partly crystallised if its cations' strongest Bragg peak is over half a perfect crystal's. Glassy ones have 0.15 to 0.4 of it, and some lie between.", "The hybrid's gaps of these glasses can miss those of real films by about 2 eV either way. Silica's is 9.9 eV against a measured 8.9 (Afanas'ev and Stesmans, 2000), and MgO's barriers on GaN are 2.3 eV for holes and 0.1 for electrons, against a measured 1.2 and 2.8 (Supardan and colleagues, 2019)."], "against_photoemission": "This very pair wasn't compared. In the check's Al₂O₃ on GaN, the insulator's conduction edge over the channel's valence edge is 0.13 eV above the median of 3 series of measurements (whose values span 0.8 eV), and the barrier for holes is within 0.1 eV of the median of 2 series of measurements (whose values span 0.8 eV). In the check's Al₀.₆₄Ti₀.₃₆O₁.₆₈ on GaN, the insulator's conduction edge over the channel's valence edge is 1.55 eV above one group's measured value, and the barrier for holes is 0.66 eV above one group's measured value. In the check's La₂O₃ on GaN, the barrier for holes is 0.97 eV below one group's measured value. This design may miss by another amount.", "quench_ps": 13.8, "partly_crystallised": false, "strongest_bragg_peak_of_the_cations": 0.208, "barriers_ev": {"electrons": 2.258, "holes": 0.741}, "r2scan_gap_at_one_k_point_ev": 2.223, "largest_force_left_ev_angstrom": 0.098, "structure_from_learned_potential": {"lattice_angstrom": [[9.567, 5.524, 0.0], [-9.567, 5.524, 0.0], [0.0, 0.0, 47.713]], "sites_fractional": [["Ga", 0.9998, 0.5055, 0.5866], ["Ga", 0.1602, 0.828, 0.5824], ["Ga", 0.0026, 0.0025, 0.5853], ["Ga", 0.1705, 0.3395, 0.5891], ["Ga", 0.3395, 0.6646, 0.5897], ["Ga", 0.3362, 0.1678, 0.5866], ["Ga", 0.502, 0.4953, 0.5905], ["Ga", 0.6704, 0.8382, 0.5848], ["Ga", 0.5007, 0.9988, 0.5881], ["Ga", 0.6744, 0.3343, 0.59], ["Ga", 0.8264, 0.6673, 0.5869], ["Ga", 0.8346, 0.1688, 0.5874], ["N", 0.1731, 0.666, 0.574], ["N", 0.3327, 0.9992, 0.5746], ["N", 0.1716, 0.1728, 0.575], ["N", 0.3369, 0.4978, 0.5751], ["N", 0.4991, 0.8338, 0.5747], ["N", 0.5046, 0.3304, 0.5755], ["N", 0.6609, 0.6651, 0.5741], ["N", 0.8384, 0.0056, 0.5727], ["N", 0.666, 0.1639, 0.5749], ["N", 0.832, 0.5023, 0.5738], ["N", 0.9955, 0.8337, 0.5726], ["N", 0.0033, 0.3377, 0.5756], ["Ga", 0.1681, 0.6653, 0.5331], ["Ga", 0.3344, 0.0009, 0.533], ["Ga", 0.1677, 0.1684, 0.5334], ["Ga", 0.3344, 0.4997, 0.5342], ["Ga", 0.4989, 0.833, 0.5336], ["Ga", 0.5017, 0.334, 0.5341], ["Ga", 0.6653, 0.6655, 0.5334], ["Ga", 0.8338, 0.001, 0.5325], ["Ga", 0.6665, 0.1667, 0.5338], ["Ga", 0.8325, 0.4998, 0.5334], ["Ga", 0.9981, 0.833, 0.5322], ["Ga", 0.0008, 0.3338, 0.5339], ["N", 0.0, 0.5, 0.5202], ["N", 0.1667, 0.8333, 0.5202], ["N", 0.0, 0.0, 0.5202], ["N", 0.1667, 0.3333, 0.5202], ["N", 0.3333, 0.6667, 0.5202], ["N", 0.3333, 0.1667, 0.5202], ["N", 0.5, 0.5, 0.5202], ["N", 0.6667, 0.8333, 0.5202], ["N", 0.5, 0.0, 0.5202], ["N", 0.6667, 0.3333, 0.5202], ["N", 0.8333, 0.6667, 0.5202], ["N", 0.8333, 0.1667, 0.5202], ["Ga", 0.0, 0.5, 0.4792], ["Ga", 0.1667, 0.8333, 0.4792], ["Ga", 0.0, 0.0, 0.4792], ["Ga", 0.1667, 0.3333, 0.4792], ["Ga", 0.3333, 0.6667, 0.4792], ["Ga", 0.3333, 0.1667, 0.4792], ["Ga", 0.5, 0.5, 0.4792], ["Ga", 0.6667, 0.8333, 0.4792], ["Ga", 0.5, 0.0, 0.4792], ["Ga", 0.6667, 0.3333, 0.4792], ["Ga", 0.8333, 0.6667, 0.4792], ["Ga", 0.8333, 0.1667, 0.4792], ["N", 0.1667, 0.6667, 0.4658], ["N", 0.3333, 1.0, 0.4658], ["N", 0.1667, 0.1667, 0.4658], ["N", 0.3333, 0.5, 0.4658], ["N", 0.5, 0.8333, 0.4658], ["N", 0.5, 0.3333, 0.4658], ["N", 0.6667, 0.6667, 0.4658], ["N", 0.8333, 1.0, 0.4658], ["N", 0.6667, 0.1667, 0.4658], ["N", 0.8333, 0.5, 0.4658], ["N", 0.0, 0.8333, 0.4658], ["N", 1.0, 0.3333, 0.4658], ["Ga", 0.1667, 0.6667, 0.4248], ["Ga", 0.3333, 1.0, 0.4248], ["Ga", 0.1667, 0.1667, 0.4248], ["Ga", 0.3333, 0.5, 0.4248], ["Ga", 0.5, 0.8333, 0.4248], ["Ga", 0.5, 0.3333, 0.4248], ["Ga", 0.6667, 0.6667, 0.4248], ["Ga", 0.8333, 1.0, 0.4248], ["Ga", 0.6667, 0.1667, 0.4248], ["Ga", 0.8333, 0.5, 0.4248], ["Ga", 0.0, 0.8333, 0.4248], ["Ga", 1.0, 0.3333, 0.4248], ["N", 0.0, 0.5, 0.4113], ["N", 0.1667, 0.8333, 0.4113], ["N", 0.0, 0.0, 0.4113], ["N", 0.1667, 0.3333, 0.4113], ["N", 0.3333, 0.6667, 0.4113], ["N", 0.3333, 0.1667, 0.4113], ["N", 0.5, 0.5, 0.4113], ["N", 0.6667, 0.8333, 0.4113], ["N", 0.5, 0.0, 0.4113], ["N", 0.6667, 0.3333, 0.4113], ["N", 0.8333, 0.6667, 0.4113], ["N", 0.8333, 0.1667, 0.4113], ["Ga", 0.0, 0.5, 0.3703], ["Ga", 0.1667, 0.8333, 0.3703], ["Ga", 0.0, 0.0, 0.3703], ["Ga", 0.1667, 0.3333, 0.3703], ["Ga", 0.3333, 0.6667, 0.3703], ["Ga", 0.3333, 0.1667, 0.3703], ["Ga", 0.5, 0.5, 0.3703], ["Ga", 0.6667, 0.8333, 0.3703], ["Ga", 0.5, 0.0, 0.3703], ["Ga", 0.6667, 0.3333, 0.3703], ["Ga", 0.8333, 0.6667, 0.3703], ["Ga", 0.8333, 0.1667, 0.3703], ["N", 0.1667, 0.6667, 0.3569], ["N", 0.3333, 1.0, 0.3569], ["N", 0.1667, 0.1667, 0.3569], ["N", 0.3333, 0.5, 0.3569], ["N", 0.5, 0.8333, 0.3569], ["N", 0.5, 0.3333, 0.3569], ["N", 0.6667, 0.6667, 0.3569], ["N", 0.8333, 1.0, 0.3569], ["N", 0.6667, 0.1667, 0.3569], ["N", 0.8333, 0.5, 0.3569], ["N", 0.0, 0.8333, 0.3569], ["N", 1.0, 0.3333, 0.3569], ["H", 0.3333, 1.0, 0.3355], ["H", 0.1667, 0.1667, 0.3355], ["H", 0.3333, 0.5, 0.3355], ["H", 0.5, 0.8333, 0.3355], ["H", 0.6667, 0.6667, 0.3355], ["H", 0.6667, 0.1667, 0.3355], ["H", 0.8333, 0.5, 0.3355], ["H", 0.0, 0.8333, 0.3355], ["H", 1.0, 0.3333, 0.3355], ["Ga", 0.9981, 0.5002, 0.0027], ["Ga", 0.1614, 0.8296, 0.9996], ["Ga", 0.0023, 0.9994, 0.9991], ["Ga", 0.1657, 0.3342, 0.0032], ["Ga", 0.3331, 0.6668, 0.0003], ["Ga", 0.3331, 0.1692, 0.9991], ["Ga", 0.5021, 0.5033, 0.0013], ["Ga", 0.6659, 0.8367, 0.0034], ["Ga", 0.4938, 0.9978, 0.998], ["Ga", 0.6668, 0.3322, 0.9977], ["Ga", 0.8312, 0.6658, 0.9995], ["Ga", 0.8319, 0.1685, 0.0025], ["N", 0.1661, 0.6672, 0.0137], ["N", 0.3268, 0.9994, 0.0124], ["N", 0.1652, 0.1661, 0.0135], ["N", 0.3336, 0.5018, 0.0142], ["N", 0.4968, 0.8344, 0.0141], ["N", 0.5013, 0.3341, 0.013], ["N", 0.668, 0.6687, 0.0137], ["N", 0.8377, 0.0038, 0.0143], ["N", 0.6617, 0.1633, 0.0125], ["N", 0.8305, 0.4987, 0.0137], ["N", 0.9985, 0.8325, 0.0129], ["N", 0.999, 0.3346, 0.0146], ["Ga", 0.1672, 0.6674, 0.0548], ["Ga", 0.3326, 0.0, 0.0538], ["Ga", 0.1666, 0.1657, 0.0545], ["Ga", 0.3341, 0.501, 0.055], ["Ga", 0.4992, 0.834, 0.0547], ["Ga", 0.5004, 0.333, 0.054], ["Ga", 0.6673, 0.6666, 0.0548], ["Ga", 0.8349, 0.0008, 0.055], ["Ga", 0.665, 0.1661, 0.054], ["Ga", 0.832, 0.4994, 0.0544], ["Ga", 0.0, 0.8333, 0.0542], ["Ga", 0.9999, 0.3335, 0.0556], ["N", 0.0, 0.5, 0.0678], ["N", 0.1667, 0.8333, 0.0678], ["N", 0.0, 0.0, 0.0678], ["N", 0.1667, 0.3333, 0.0678], ["N", 0.3333, 0.6667, 0.0678], ["N", 0.3333, 0.1667, 0.0678], ["N", 0.5, 0.5, 0.0678], ["N", 0.6667, 0.8333, 0.0678], ["N", 0.5, 0.0, 0.0678], ["N", 0.6667, 0.3333, 0.0678], ["N", 0.8333, 0.6667, 0.0678], ["N", 0.8333, 0.1667, 0.0678], ["Ga", 0.0, 0.5, 0.1089], ["Ga", 0.1667, 0.8333, 0.1089], ["Ga", 0.0, 0.0, 0.1089], ["Ga", 0.1667, 0.3333, 0.1089], ["Ga", 0.3333, 0.6667, 0.1089], ["Ga", 0.3333, 0.1667, 0.1089], ["Ga", 0.5, 0.5, 0.1089], ["Ga", 0.6667, 0.8333, 0.1089], ["Ga", 0.5, 0.0, 0.1089], ["Ga", 0.6667, 0.3333, 0.1089], ["Ga", 0.8333, 0.6667, 0.1089], ["Ga", 0.8333, 0.1667, 0.1089], ["N", 0.1667, 0.6667, 0.1223], ["N", 0.3333, 1.0, 0.1223], ["N", 0.1667, 0.1667, 0.1223], ["N", 0.3333, 0.5, 0.1223], ["N", 0.5, 0.8333, 0.1223], ["N", 0.5, 0.3333, 0.1223], ["N", 0.6667, 0.6667, 0.1223], ["N", 0.8333, 1.0, 0.1223], ["N", 0.6667, 0.1667, 0.1223], ["N", 0.8333, 0.5, 0.1223], ["N", 0.0, 0.8333, 0.1223], ["N", 1.0, 0.3333, 0.1223], ["Ga", 0.1667, 0.6667, 0.1633], ["Ga", 0.3333, 1.0, 0.1633], ["Ga", 0.1667, 0.1667, 0.1633], ["Ga", 0.3333, 0.5, 0.1633], ["Ga", 0.5, 0.8333, 0.1633], ["Ga", 0.5, 0.3333, 0.1633], ["Ga", 0.6667, 0.6667, 0.1633], ["Ga", 0.8333, 1.0, 0.1633], ["Ga", 0.6667, 0.1667, 0.1633], ["Ga", 0.8333, 0.5, 0.1633], ["Ga", 0.0, 0.8333, 0.1633], ["Ga", 1.0, 0.3333, 0.1633], ["N", 0.0, 0.5, 0.1767], ["N", 0.1667, 0.8333, 0.1767], ["N", 0.0, 0.0, 0.1767], ["N", 0.1667, 0.3333, 0.1767], ["N", 0.3333, 0.6667, 0.1767], ["N", 0.3333, 0.1667, 0.1767], ["N", 0.5, 0.5, 0.1767], ["N", 0.6667, 0.8333, 0.1767], ["N", 0.5, 0.0, 0.1767], ["N", 0.6667, 0.3333, 0.1767], ["N", 0.8333, 0.6667, 0.1767], ["N", 0.8333, 0.1667, 0.1767], ["Ga", 0.0, 0.5, 0.2177], ["Ga", 0.1667, 0.8333, 0.2177], ["Ga", 0.0, 0.0, 0.2177], ["Ga", 0.1667, 0.3333, 0.2177], ["Ga", 0.3333, 0.6667, 0.2177], ["Ga", 0.3333, 0.1667, 0.2177], ["Ga", 0.5, 0.5, 0.2177], ["Ga", 0.6667, 0.8333, 0.2177], ["Ga", 0.5, 0.0, 0.2177], ["Ga", 0.6667, 0.3333, 0.2177], ["Ga", 0.8333, 0.6667, 0.2177], ["Ga", 0.8333, 0.1667, 0.2177], ["N", 0.1667, 0.6667, 0.2312], ["N", 0.3333, 1.0, 0.2312], ["N", 0.1667, 0.1667, 0.2312], ["N", 0.3333, 0.5, 0.2312], ["N", 0.5, 0.8333, 0.2312], ["N", 0.5, 0.3333, 0.2312], ["N", 0.6667, 0.6667, 0.2312], ["N", 0.8333, 1.0, 0.2312], ["N", 0.6667, 0.1667, 0.2312], ["N", 0.8333, 0.5, 0.2312], ["N", 0.0, 0.8333, 0.2312], ["N", 1.0, 0.3333, 0.2312], ["H", 0.3333, 1.0, 0.2525], ["H", 0.1667, 0.1667, 0.2525], ["H", 0.3333, 0.5, 0.2525], ["H", 0.5, 0.8333, 0.2525], ["H", 0.6667, 0.6667, 0.2525], ["H", 0.6667, 0.1667, 0.2525], ["H", 0.8333, 0.5, 0.2525], ["H", 0.0, 0.8333, 0.2525], ["H", 1.0, 0.3333, 0.2525], ["Al", 0.0358, 0.6561, 0.7408], ["O", 0.7282, 0.5308, 0.8668], ["La", 0.054, 0.1054, 0.7688], ["La", 0.607, 0.6899, 0.654], ["O", 0.8417, 0.9889, 0.6728], ["O", 0.6844, 0.571, 0.6838], ["Al", 0.841, 0.5819, 0.6935], ["Al", 0.8751, 0.5235, 0.8797], ["Al", 0.9822, 0.6805, 0.6356], ["O", 0.0005, 0.4835, 0.7349], ["O", 0.119, 0.3719, 0.8389], ["O", 0.3954, 0.6396, 0.8825], ["O", 0.4533, 0.9826, 0.627], ["O", 0.8745, 0.8631, 0.7699], ["La", 0.6314, 0.7659, 0.7817], ["O", 0.9826, 0.9898, 0.9601], ["La", 0.5902, 0.6299, 0.8599], ["O", 0.8294, 0.1664, 0.7482], ["O", 0.3017, 0.1305, 0.6285], ["O", 0.4846, 0.5066, 0.9624], ["O", 0.0128, 0.0406, 0.6241], ["O", 0.9983, 0.5377, 0.6243], ["O", 0.3666, 0.6442, 0.6269], ["O", 0.8007, 0.9818, 0.9179], ["O", 0.1059, 0.892, 0.8868], ["O", 0.2645, 0.5798, 0.7974], ["La", 0.2635, 0.5992, 0.7516], ["O", 0.4176, 0.3881, 0.8517], ["Al", 0.4018, 0.8048, 0.8786], ["O", 0.3933, 0.5174, 0.6779], ["O", 0.8368, 0.6862, 0.6251], ["La", 0.2899, 0.1042, 0.9124], ["O", 0.9381, 0.1237, 0.808], ["La", 0.3312, 0.4112, 0.8082], ["O", 0.5427, 0.0956, 0.684], ["La", 0.6289, 0.4428, 0.9276], ["Al", 0.3261, 0.3576, 0.9519], ["O", 0.7043, 0.3221, 0.6271], ["Al", 0.4771, 0.9467, 0.6635], ["O", 0.1072, 0.8661, 0.8288], ["La", 0.205, 0.3846, 0.885], ["O", 0.9903, 0.985, 0.72], ["O", 0.1116, 0.7, 0.7737], ["Al", 0.848, 0.0132, 0.6371], ["O", 0.1405, 0.7849, 0.9581], ["Al", 0.1409, 0.8037, 0.8605], ["O", 0.9088, 0.5942, 0.9139], ["O", 0.1627, 0.5547, 0.6705], ["O", 0.8971, 0.6777, 0.7263], ["Al", 0.2781, 0.5137, 0.6523], ["O", 0.3347, 0.6834, 0.9616], ["O", 0.7021, 0.8734, 0.6222], ["Al", 0.9771, 0.3129, 0.7334], ["Al", 0.3122, 0.8205, 0.9477], ["Al", 0.8399, 0.0116, 0.9532], ["O", 0.2367, 0.0416, 0.7545], ["Al", 0.8616, 0.8207, 0.7343], ["O", 0.1353, 0.828, 0.6216], ["La", 0.894, 0.8331, 0.9105], ["O", 0.3225, 0.2013, 0.9612], ["O", 0.8689, 0.3359, 0.8141], ["O", 0.9973, 0.6808, 0.6725], ["O", 0.5512, 0.9158, 0.7579], ["O", 0.6885, 0.7717, 0.7257], ["Al", 0.015, 0.3452, 0.9497], ["Al", 0.9936, 0.0925, 0.6926], ["Al", 0.1696, 0.1726, 0.6406], ["O", 0.1838, 0.7495, 0.7179], ["O", 0.4485, 0.9761, 0.9608], ["La", 0.6948, 0.114, 0.7909], ["O", 0.8092, 0.8639, 0.8616], ["La", 0.498, 0.4974, 0.7176], ["O", 0.5203, 0.4768, 0.6279], ["O", 0.0019, 0.3277, 0.914], ["O", 0.6827, 0.8702, 0.9657], ["La", 0.2891, 0.9796, 0.7969], ["O", 0.3599, 0.361, 0.9165], ["O", 0.51, 0.2105, 0.8962], ["O", 0.5597, 0.5925, 0.8128], ["O", 0.9996, 0.4893, 0.9626], ["O", 0.152, 0.1345, 0.6758], ["O", 0.1871, 0.3402, 0.6311], ["La", 0.569, 0.3257, 0.6618], ["O", 0.8459, 0.1348, 0.8595], ["La", 0.0682, 0.5634, 0.8154], ["O", 0.437, 0.2761, 0.7053], ["La", 0.5259, 0.7365, 0.9305], ["O", 0.792, 0.3425, 0.8773], ["Al", 0.1678, 0.7071, 0.6825], ["O", 0.4397, 0.5516, 0.7591], ["O", 0.2855, 0.8816, 0.668], ["La", 0.2832, 0.0511, 0.7104], ["La", 0.575, 0.2951, 0.8512], ["O", 0.3048, 0.8259, 0.8527], ["O", 0.8497, 0.1645, 0.626], ["O", 0.6502, 0.9193, 0.8192], ["O", 0.6739, 0.3321, 0.9597], ["Al", 0.7198, 0.9573, 0.8533], ["Al", 0.9434, 0.2488, 0.8318], ["O", 0.3484, 0.8258, 0.9123], ["La", 0.9167, 0.3522, 0.658], ["O", 0.9729, 0.2399, 0.6991], ["Al", 0.2868, 0.9628, 0.6352], ["O", 0.2131, 0.1462, 0.8067], ["O", 0.6632, 0.6629, 0.9109], ["O", 0.1496, 0.1536, 0.8835], ["O", 0.1333, 0.3413, 0.7505], ["O", 0.1702, 0.3531, 0.9631], ["O", 0.5286, 0.8371, 0.6771], ["O", 0.8436, 0.6538, 0.9613], ["O", 0.5857, 0.9238, 0.8777], ["O", 0.8689, 0.1812, 0.9627], ["Al", 0.9762, 0.6259, 0.9481], ["O", 0.0283, 0.6206, 0.8608], ["La", 0.6665, 0.9799, 0.7158], ["La", 0.0445, 0.0281, 0.8443], ["La", 0.751, 0.1643, 0.9042], ["O", 0.5162, 0.1454, 0.8105], ["O", 0.7921, 0.4089, 0.6864]]}, "structure_after_r2scan": {"lattice_angstrom": [[9.567, 5.524, 0.0], [-9.567, 5.524, 0.0], [0.0, 0.0, 47.713]], "sites_fractional": [["Ga", 0.9995, 0.5046, 0.5868], ["Ga", 0.1601, 0.8275, 0.5828], ["Ga", 0.0023, 0.0016, 0.5855], ["Ga", 0.1706, 0.339, 0.5894], ["Ga", 0.3392, 0.6637, 0.5899], ["Ga", 0.3361, 0.1669, 0.5869], ["Ga", 0.5016, 0.4944, 0.5906], ["Ga", 0.6699, 0.8371, 0.585], ["Ga", 0.5004, 0.9979, 0.5883], ["Ga", 0.6742, 0.3335, 0.5905], ["Ga", 0.826, 0.6664, 0.5873], ["Ga", 0.8344, 0.168, 0.5878], ["N", 0.173, 0.6659, 0.5741], ["N", 0.3324, 0.9986, 0.5745], ["N", 0.1716, 0.1721, 0.575], ["N", 0.3366, 0.4972, 0.575], ["N", 0.499, 0.833, 0.5747], ["N", 0.5043, 0.3292, 0.5755], ["N", 0.6611, 0.6646, 0.5741], ["N", 0.8383, 0.005, 0.5728], ["N", 0.666, 0.1632, 0.5749], ["N", 0.8318, 0.5016, 0.5738], ["N", 0.9955, 0.8333, 0.5727], ["N", 0.0033, 0.337, 0.5756], ["Ga", 0.1682, 0.6653, 0.5333], ["Ga", 0.3344, 0.0008, 0.5332], ["Ga", 0.1678, 0.1685, 0.5336], ["Ga", 0.3343, 0.4996, 0.5343], ["Ga", 0.4989, 0.833, 0.5338], ["Ga", 0.5017, 0.3338, 0.5344], ["Ga", 0.6654, 0.6655, 0.5336], ["Ga", 0.8339, 0.0011, 0.5327], ["Ga", 0.6665, 0.1666, 0.5341], ["Ga", 0.8323, 0.4998, 0.5336], ["Ga", 0.998, 0.8329, 0.5325], ["Ga", 0.0009, 0.3338, 0.5341], ["N", 0.0, 0.5, 0.5202], ["N", 0.1667, 0.8333, 0.5202], ["N", 0.0, 0.0, 0.5202], ["N", 0.1667, 0.3333, 0.5202], ["N", 0.3333, 0.6667, 0.5202], ["N", 0.3333, 0.1667, 0.5202], ["N", 0.5, 0.5, 0.5202], ["N", 0.6667, 0.8333, 0.5202], ["N", 0.5, 0.0, 0.5202], ["N", 0.6667, 0.3333, 0.5202], ["N", 0.8333, 0.6667, 0.5202], ["N", 0.8333, 0.1667, 0.5202], ["Ga", 0.0, 0.5, 0.4792], ["Ga", 0.1667, 0.8333, 0.4792], ["Ga", 0.0, 0.0, 0.4792], ["Ga", 0.1667, 0.3333, 0.4792], ["Ga", 0.3333, 0.6667, 0.4792], ["Ga", 0.3333, 0.1667, 0.4792], ["Ga", 0.5, 0.5, 0.4792], ["Ga", 0.6667, 0.8333, 0.4792], ["Ga", 0.5, 0.0, 0.4792], ["Ga", 0.6667, 0.3333, 0.4792], ["Ga", 0.8333, 0.6667, 0.4792], ["Ga", 0.8333, 0.1667, 0.4792], ["N", 0.1667, 0.6667, 0.4658], ["N", 0.3333, 1.0, 0.4658], ["N", 0.1667, 0.1667, 0.4658], ["N", 0.3333, 0.5, 0.4658], ["N", 0.5, 0.8333, 0.4658], ["N", 0.5, 0.3333, 0.4658], ["N", 0.6667, 0.6667, 0.4658], ["N", 0.8333, 1.0, 0.4658], ["N", 0.6667, 0.1667, 0.4658], ["N", 0.8333, 0.5, 0.4658], ["N", 0.0, 0.8333, 0.4658], ["N", 1.0, 0.3333, 0.4658], ["Ga", 0.1667, 0.6667, 0.4248], ["Ga", 0.3333, 1.0, 0.4248], ["Ga", 0.1667, 0.1667, 0.4248], ["Ga", 0.3333, 0.5, 0.4248], ["Ga", 0.5, 0.8333, 0.4248], ["Ga", 0.5, 0.3333, 0.4248], ["Ga", 0.6667, 0.6667, 0.4248], ["Ga", 0.8333, 1.0, 0.4248], ["Ga", 0.6667, 0.1667, 0.4248], ["Ga", 0.8333, 0.5, 0.4248], ["Ga", 0.0, 0.8333, 0.4248], ["Ga", 1.0, 0.3333, 0.4248], ["N", 0.0, 0.5, 0.4113], ["N", 0.1667, 0.8333, 0.4113], ["N", 0.0, 0.0, 0.4113], ["N", 0.1667, 0.3333, 0.4113], ["N", 0.3333, 0.6667, 0.4113], ["N", 0.3333, 0.1667, 0.4113], ["N", 0.5, 0.5, 0.4113], ["N", 0.6667, 0.8333, 0.4113], ["N", 0.5, 0.0, 0.4113], ["N", 0.6667, 0.3333, 0.4113], ["N", 0.8333, 0.6667, 0.4113], ["N", 0.8333, 0.1667, 0.4113], ["Ga", 0.0, 0.5, 0.3703], ["Ga", 0.1667, 0.8333, 0.3703], ["Ga", 0.0, 0.0, 0.3703], ["Ga", 0.1667, 0.3333, 0.3703], ["Ga", 0.3333, 0.6667, 0.3703], ["Ga", 0.3333, 0.1667, 0.3703], ["Ga", 0.5, 0.5, 0.3703], ["Ga", 0.6667, 0.8333, 0.3703], ["Ga", 0.5, 0.0, 0.3703], ["Ga", 0.6667, 0.3333, 0.3703], ["Ga", 0.8333, 0.6667, 0.3703], ["Ga", 0.8333, 0.1667, 0.3703], ["N", 0.1667, 0.6667, 0.3569], ["N", 0.3333, 1.0, 0.3569], ["N", 0.1667, 0.1667, 0.3569], ["N", 0.3333, 0.5, 0.3569], ["N", 0.5, 0.8333, 0.3569], ["N", 0.5, 0.3333, 0.3569], ["N", 0.6667, 0.6667, 0.3569], ["N", 0.8333, 1.0, 0.3569], ["N", 0.6667, 0.1667, 0.3569], ["N", 0.8333, 0.5, 0.3569], ["N", 0.0, 0.8333, 0.3569], ["N", 1.0, 0.3333, 0.3569], ["H", 0.3333, 1.0, 0.3355], ["H", 0.1667, 0.1667, 0.3355], ["H", 0.3333, 0.5, 0.3355], ["H", 0.5, 0.8333, 0.3355], ["H", 0.6667, 0.6667, 0.3355], ["H", 0.6667, 0.1667, 0.3355], ["H", 0.8333, 0.5, 0.3355], ["H", 0.0, 0.8333, 0.3355], ["H", 1.0, 0.3333, 0.3355], ["Ga", 0.9986, 0.5001, 0.0025], ["Ga", 0.162, 0.8297, 0.9992], ["Ga", 0.0019, 0.9992, 0.9991], ["Ga", 0.1662, 0.3341, 0.003], ["Ga", 0.3335, 0.6666, 0.9999], ["Ga", 0.3329, 0.1687, 0.9991], ["Ga", 0.5023, 0.5029, 0.001], ["Ga", 0.6658, 0.8371, 0.0033], ["Ga", 0.4938, 0.9974, 0.998], ["Ga", 0.6667, 0.3329, 0.9973], ["Ga", 0.8321, 0.6661, 0.9993], ["Ga", 0.8321, 0.1685, 0.0023], ["N", 0.1666, 0.6673, 0.0137], ["N", 0.3268, 0.9992, 0.0126], ["N", 0.1651, 0.1662, 0.0137], ["N", 0.3338, 0.5017, 0.0143], ["N", 0.4966, 0.8342, 0.0143], ["N", 0.5013, 0.3339, 0.0131], ["N", 0.6685, 0.669, 0.0136], ["N", 0.8378, 0.0041, 0.0145], ["N", 0.6621, 0.1637, 0.0124], ["N", 0.8312, 0.4987, 0.0137], ["N", 0.9994, 0.8327, 0.013], ["N", 0.9996, 0.3347, 0.0147], ["Ga", 0.1673, 0.6675, 0.0545], ["Ga", 0.3323, 0.9999, 0.0536], ["Ga", 0.1665, 0.1657, 0.0543], ["Ga", 0.3341, 0.5011, 0.0548], ["Ga", 0.499, 0.834, 0.0545], ["Ga", 0.5005, 0.333, 0.0538], ["Ga", 0.6674, 0.6666, 0.0545], ["Ga", 0.8349, 0.0009, 0.0549], ["Ga", 0.6649, 0.1662, 0.0537], ["Ga", 0.832, 0.4994, 0.0542], ["Ga", 0.0002, 0.8333, 0.054], ["Ga", 1.0, 0.3336, 0.0554], ["N", 0.0, 0.5, 0.0678], ["N", 0.1667, 0.8333, 0.0678], ["N", 0.0, 0.0, 0.0678], ["N", 0.1667, 0.3333, 0.0678], ["N", 0.3333, 0.6667, 0.0678], ["N", 0.3333, 0.1667, 0.0678], ["N", 0.5, 0.5, 0.0678], ["N", 0.6667, 0.8333, 0.0678], ["N", 0.5, 0.0, 0.0678], ["N", 0.6667, 0.3333, 0.0678], ["N", 0.8333, 0.6667, 0.0678], ["N", 0.8333, 0.1667, 0.0678], ["Ga", 0.0, 0.5, 0.1089], ["Ga", 0.1667, 0.8333, 0.1089], ["Ga", 0.0, 0.0, 0.1089], ["Ga", 0.1667, 0.3333, 0.1089], ["Ga", 0.3333, 0.6667, 0.1089], ["Ga", 0.3333, 0.1667, 0.1089], ["Ga", 0.5, 0.5, 0.1089], ["Ga", 0.6667, 0.8333, 0.1089], ["Ga", 0.5, 0.0, 0.1089], ["Ga", 0.6667, 0.3333, 0.1089], ["Ga", 0.8333, 0.6667, 0.1089], ["Ga", 0.8333, 0.1667, 0.1089], ["N", 0.1667, 0.6667, 0.1223], ["N", 0.3333, 1.0, 0.1223], ["N", 0.1667, 0.1667, 0.1223], ["N", 0.3333, 0.5, 0.1223], ["N", 0.5, 0.8333, 0.1223], ["N", 0.5, 0.3333, 0.1223], ["N", 0.6667, 0.6667, 0.1223], ["N", 0.8333, 1.0, 0.1223], ["N", 0.6667, 0.1667, 0.1223], ["N", 0.8333, 0.5, 0.1223], ["N", 0.0, 0.8333, 0.1223], ["N", 1.0, 0.3333, 0.1223], ["Ga", 0.1667, 0.6667, 0.1633], ["Ga", 0.3333, 1.0, 0.1633], ["Ga", 0.1667, 0.1667, 0.1633], ["Ga", 0.3333, 0.5, 0.1633], ["Ga", 0.5, 0.8333, 0.1633], ["Ga", 0.5, 0.3333, 0.1633], ["Ga", 0.6667, 0.6667, 0.1633], ["Ga", 0.8333, 1.0, 0.1633], ["Ga", 0.6667, 0.1667, 0.1633], ["Ga", 0.8333, 0.5, 0.1633], ["Ga", 0.0, 0.8333, 0.1633], ["Ga", 1.0, 0.3333, 0.1633], ["N", 0.0, 0.5, 0.1767], ["N", 0.1667, 0.8333, 0.1767], ["N", 0.0, 0.0, 0.1767], ["N", 0.1667, 0.3333, 0.1767], ["N", 0.3333, 0.6667, 0.1767], ["N", 0.3333, 0.1667, 0.1767], ["N", 0.5, 0.5, 0.1767], ["N", 0.6667, 0.8333, 0.1767], ["N", 0.5, 0.0, 0.1767], ["N", 0.6667, 0.3333, 0.1767], ["N", 0.8333, 0.6667, 0.1767], ["N", 0.8333, 0.1667, 0.1767], ["Ga", 0.0, 0.5, 0.2177], ["Ga", 0.1667, 0.8333, 0.2177], ["Ga", 0.0, 0.0, 0.2177], ["Ga", 0.1667, 0.3333, 0.2177], ["Ga", 0.3333, 0.6667, 0.2177], ["Ga", 0.3333, 0.1667, 0.2177], ["Ga", 0.5, 0.5, 0.2177], ["Ga", 0.6667, 0.8333, 0.2177], ["Ga", 0.5, 0.0, 0.2177], ["Ga", 0.6667, 0.3333, 0.2177], ["Ga", 0.8333, 0.6667, 0.2177], ["Ga", 0.8333, 0.1667, 0.2177], ["N", 0.1667, 0.6667, 0.2312], ["N", 0.3333, 1.0, 0.2312], ["N", 0.1667, 0.1667, 0.2312], ["N", 0.3333, 0.5, 0.2312], ["N", 0.5, 0.8333, 0.2312], ["N", 0.5, 0.3333, 0.2312], ["N", 0.6667, 0.6667, 0.2312], ["N", 0.8333, 1.0, 0.2312], ["N", 0.6667, 0.1667, 0.2312], ["N", 0.8333, 0.5, 0.2312], ["N", 0.0, 0.8333, 0.2312], ["N", 1.0, 0.3333, 0.2312], ["H", 0.3333, 1.0, 0.2525], ["H", 0.1667, 0.1667, 0.2525], ["H", 0.3333, 0.5, 0.2525], ["H", 0.5, 0.8333, 0.2525], ["H", 0.6667, 0.6667, 0.2525], ["H", 0.6667, 0.1667, 0.2525], ["H", 0.8333, 0.5, 0.2525], ["H", 0.0, 0.8333, 0.2525], ["H", 1.0, 0.3333, 0.2525], ["Al", 0.0367, 0.653, 0.7408], ["O", 0.7237, 0.5256, 0.8693], ["La", 0.0523, 0.1008, 0.7688], ["La", 0.6073, 0.6872, 0.6546], ["O", 0.8417, 0.9855, 0.6727], ["O", 0.6853, 0.5681, 0.6841], ["Al", 0.8417, 0.5791, 0.6937], ["Al", 0.8757, 0.5214, 0.8794], ["Al", 0.9822, 0.6788, 0.6359], ["O", 0.9994, 0.4794, 0.7355], ["O", 0.1166, 0.364, 0.8392], ["O", 0.3958, 0.6389, 0.8828], ["O", 0.4513, 0.9794, 0.6269], ["O", 0.8742, 0.8571, 0.7696], ["La", 0.6333, 0.7591, 0.782], ["O", 0.9799, 0.9887, 0.9605], ["La", 0.591, 0.6285, 0.8596], ["O", 0.8293, 0.1618, 0.7484], ["O", 0.3011, 0.1283, 0.6284], ["O", 0.4843, 0.5042, 0.9625], ["O", 0.0122, 0.0379, 0.6242], ["O", 0.9986, 0.5368, 0.6244], ["O", 0.3648, 0.6428, 0.627], ["O", 0.7986, 0.9814, 0.9179], ["O", 0.1103, 0.889, 0.8877], ["O", 0.2621, 0.5742, 0.7979], ["La", 0.2626, 0.5948, 0.7522], ["O", 0.4159, 0.3856, 0.8523], ["Al", 0.4012, 0.8035, 0.8784], ["O", 0.3931, 0.5141, 0.6776], ["O", 0.8364, 0.6841, 0.6254], ["La", 0.2935, 0.1018, 0.912], ["O", 0.9357, 0.1184, 0.8082], ["La", 0.3325, 0.407, 0.808], ["O", 0.5394, 0.0948, 0.6831], ["La", 0.6287, 0.4427, 0.9263], ["Al", 0.3267, 0.3554, 0.9515], ["O", 0.7036, 0.3201, 0.6274], ["Al", 0.4764, 0.9442, 0.6635], ["O", 0.1071, 0.8678, 0.8293], ["La", 0.2079, 0.3829, 0.8849], ["O", 0.9877, 0.9818, 0.7198], ["O", 0.1116, 0.6983, 0.7739], ["Al", 0.8471, 0.0102, 0.6371], ["O", 0.141, 0.783, 0.9584], ["Al", 0.1412, 0.803, 0.8604], ["O", 0.9106, 0.5897, 0.9138], ["O", 0.1618, 0.5508, 0.6705], ["O", 0.8979, 0.6746, 0.7264], ["Al", 0.2778, 0.5114, 0.6522], ["O", 0.3369, 0.6839, 0.9615], ["O", 0.7012, 0.8705, 0.6223], ["Al", 0.9761, 0.309, 0.7334], ["Al", 0.3124, 0.8193, 0.9474], ["Al", 0.8393, 0.0126, 0.9529], ["O", 0.2354, 0.0361, 0.754], ["Al", 0.8616, 0.8167, 0.7341], ["O", 0.1342, 0.8272, 0.6218], ["La", 0.8975, 0.8356, 0.9103], ["O", 0.3204, 0.1985, 0.9614], ["O", 0.8664, 0.3309, 0.8138], ["O", 0.9978, 0.6783, 0.6727], ["O", 0.5518, 0.9099, 0.7582], ["O", 0.6883, 0.7668, 0.7255], ["Al", 0.0162, 0.3446, 0.9493], ["Al", 0.9931, 0.0901, 0.6925], ["Al", 0.1693, 0.1705, 0.6405], ["O", 0.1847, 0.7442, 0.718], ["O", 0.4459, 0.9749, 0.9611], ["La", 0.6926, 0.1058, 0.7912], ["O", 0.8116, 0.8627, 0.8625], ["La", 0.4959, 0.4945, 0.7182], ["O", 0.5187, 0.4757, 0.6278], ["O", 0.0043, 0.328, 0.9138], ["O", 0.6816, 0.8746, 0.966], ["La", 0.287, 0.9753, 0.7969], ["O", 0.3636, 0.3595, 0.9164], ["O", 0.514, 0.2072, 0.8958], ["O", 0.5643, 0.5844, 0.8127], ["O", 0.0006, 0.488, 0.9627], ["O", 0.1516, 0.1328, 0.6757], ["O", 0.1868, 0.3381, 0.631], ["La", 0.5685, 0.3223, 0.6628], ["O", 0.8428, 0.1305, 0.8591], ["La", 0.0632, 0.5579, 0.8148], ["O", 0.439, 0.2746, 0.7064], ["La", 0.53, 0.7424, 0.9294], ["O", 0.7966, 0.3419, 0.8756], ["Al", 0.1684, 0.7037, 0.6826], ["O", 0.4393, 0.5454, 0.7599], ["O", 0.2846, 0.8775, 0.668], ["La", 0.2816, 0.0485, 0.7104], ["La", 0.5747, 0.293, 0.8504], ["O", 0.3046, 0.8249, 0.8526], ["O", 0.8504, 0.1623, 0.6262], ["O", 0.648, 0.9085, 0.8199], ["O", 0.6735, 0.3338, 0.9596], ["Al", 0.7195, 0.9527, 0.8537], ["Al", 0.9413, 0.245, 0.8316], ["O", 0.3492, 0.8264, 0.9122], ["La", 0.9167, 0.3501, 0.6585], ["O", 0.971, 0.2365, 0.699], ["Al", 0.286, 0.9604, 0.6356], ["O", 0.2151, 0.1453, 0.8063], ["O", 0.666, 0.6651, 0.9116], ["O", 0.1471, 0.1487, 0.8849], ["O", 0.1316, 0.3353, 0.7503], ["O", 0.171, 0.3523, 0.9631], ["O", 0.5276, 0.8351, 0.6774], ["O", 0.8469, 0.654, 0.9614], ["O", 0.5859, 0.9199, 0.8783], ["O", 0.8706, 0.1823, 0.9629], ["Al", 0.9769, 0.6238, 0.9478], ["O", 0.0253, 0.6208, 0.8599], ["La", 0.6661, 0.9746, 0.7164], ["La", 0.0467, 0.0316, 0.8443], ["La", 0.7505, 0.1647, 0.9031], ["O", 0.516, 0.1398, 0.8106], ["O", 0.7929, 0.4061, 0.687]]}, "definitions": "The barrier for holes is the channel's valence edge less the insulator's, and that for electrons is the insulator's conduction edge less the channel's. By our own rule, the glass's valence edge passes over one filled level for every 20 anions, which in oxides usually puts it 0.2 to 0.7 eV under the highest, and with nitrogen can put it further. Its conduction edge passes over up to as many empty levels that are spread over fewer than ten atoms.", "run_times": ["r²SCAN and HSE06 on the channel's crystal (4 atoms): 11 s on 16 vCPUs (Intel Xeon).", "melt, quench and vibrations of the glass with PET-MAD, 6 runs (105 atoms): 854 to 948 s each on 4 vCPUs (Intel Xeon).", "r²SCAN relaxation of the glass in the DFT code, 6 runs (105 atoms): 147 to 746 s each on 16 vCPUs (AMD EPYC, Intel Xeon).", "levels of the glass in the DFT code, once with HSE06 and twice with dielectric-dependent PBE0, 6 runs (105 atoms): 318 to 396 s each on 16 vCPUs (AMD EPYC, Intel Xeon).", "melt and quench of the insulator on the channel with PET-MAD, 10 runs (287 atoms): 740 to 1,982 s each on 16 vCPUs (AMD EPYC, Intel Xeon).", "r²SCAN relaxation of the stack in the DFT code, 10 runs (377 atoms): 359 to 1,280 s each on 16 vCPUs (AMD EPYC, Intel Xeon)."]}